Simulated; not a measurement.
{"formula": "MnAlP", "space_group": "Pnma", "property": "optical response and colour of a metal", "method": {"name": "r²SCAN", "program": "dft", "known_error": "In our tests on 21 metals, its reflectance near 633 nm missed the measured one by 4 percentage points in the median, but by 19 to 28 in copper, TiN and AuAl₂, and in an earlier test by 38 in VN."}, "notes": ["The spectrum is that of independent particles, without local fields or spin–orbit coupling. The free electrons' damping isn't calculated, but taken as 0.1 eV. The transitions between bands are smeared by 0.1 eV, and their lifetimes, which would smooth peaks and dips, are left out.", "A reflectance is a flat surface's at normal incidence, and the colour is that of its mirror reflection in daylight. They and ε are means over polarisations. The film is free-standing and has that mean ε, and the sunlight is AM1.5G. The sphere is far smaller than the wavelength, and a value for a range is a mean over photon energy.", "These are the figures of the magnetic order that is given, and can change much with that order. The plasma energy and colour can be far off if the moments are false.", "The lowest plasmon is taken as the first energy at which ε₁ rises through zero with an ε₂ under 2, or under 5 if that zero is sharp. The strongest peak of energy loss can lie far higher. Over 8 eV ε₁ often grazes zero, so the plasmon can be many eV wide, and another zero could have counted. Its energy hasn't been tested against measurement.", "The remaining notes are on the crystal's structure and ground state.", "r²SCAN can give a metal moments that are too large, or that the real one lacks, and can choose the wrong order."], "caution": "The crystal's structure or ground state is in some doubt; see the notes after the results.", "values": {"unscreened_plasma_energy_of_free_electrons_eV": 2.52, "least_unscreened_plasma_energy_over_polarisations_eV": 2.07, "polarisation_of_plasmon_and_onset": "along c", "lowest_plasmon_eV": 20.58, "interband_onset_eV": null, "reflectance_percent": {"450 nm": 51, "550 nm": 54, "633 nm": 53, "650 nm": 53}, "permittivity_at_633_nm": {"ε1": 13, "ε2": 26}, "interband_ε2": {"0.5 eV": 17, "0.75 eV": 28, "1 eV": 32, "1.25 eV": 27, "1.5 eV": 24, "2 eV": 26, "3 eV": 19, "5 eV": 12}, "colour_CIELAB": {"L*": 78, "a*": 0, "b*": 2, "C*": 2}, "sunlight_absorbed_by_an_opaque_piece_percent": 47, "daylight_through_a_10_nm_film_percent": 17, "width_of_hyperbolic_range_eV": 0.0, "absorption_of_a_small_sphere_in_water_um2_per_um3": {"400 to 700 nm": 9.8, "700 to 1350 nm": 3.5}, "mean_interband_ε2_from_800_to_2500_nm": 27}, "structure": {"cell": {"a": 6.265, "b": 3.34, "c": 7.53}, "sites": [["Mn", "4c", 0.1681, 0.25, 0.0751], ["Al", "4c", -0.0055, 0.25, 0.6543], ["P", "4c", 0.3128, 0.25, 0.3584]], "relaxed_in": "r²SCAN", "starting_structure": "a calculated one from the Alexandria database"}, "ground_state": {"method": "r²SCAN", "program": "dft", "energy_above_hull_meV_per_atom": 217, "magnetic_order": "antiferromagnetic"}, "notes_on_the_results": {"notes": ["The free electrons' plasma energy is 2.52 eV (2.1 along a, 2.6 along b and 2.9 along c). The plasmon is given for light polarised along c, where the crystal conducts best. That polarisation's ε₁ first rises through zero at 0.43 eV, but with an ε₂ of 27 that is too damped to count as a plasmon. The lowest zero that is sharp, or has little loss, is the plasmon at 20.58 eV.", "Up to 8 eV, the mean ε₂ of the transitions between bands has a local peak of 32 at 1.0 eV. For light polarised along c, the ε₂ of the transitions between bands is already over 1 at 0.3 eV, the lowest energy that is looked at, so no onset is given. A clear window, in which it stays under 1 just above the plasmon, is looked for only where the plasmon lies under 5 eV.", "At 633 nm, depending on the polarisation, it reflects 53% along a, 52% along b and 55% along c, a contrast of 3 points.", "The absorption of a small sphere of it in water has no strong, clear peak between 0.5 and 5 eV, but rises to 40 μm² per μm³ by 5 eV. The sphere's plasmon needs ε₁ near −3.5 and a small ε₂.", "From 3.65 eV to 5.34 eV, ε₁ is negative for one polarisation and positive for another, and that is the widest of several such stretches. But to count as hyperbolic it has to be larger in size than ε₂ in both, and no such range is 0.05 eV wide. Within that stretch it comes nearest at 4.52 eV, where ε is −1.4 + 15i along a, 2.8 + 11i along b and −3.2 + 14i along c.", "The remaining notes are on the crystal's structure and ground state.", "The crystal's relaxation moved far from the starting structure."]}, "run_times": {"this_property": ["r²SCAN single point with independent-particle optics (12 atoms, 616 k-points, 308-point k-mesh for the optics, 118 bands, k·p interpolation between the k-points, spin-polarised): 69 s on 16 vCPUs (AMD EPYC)."]}}